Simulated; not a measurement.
{"formula": "Ba4Ge3S9Cl2", "space_group": "P6_3", "property": "a calculation that gave no result", "of": "the gap's shift by zero-point motion and by warming, and its slope", "method": {"name": "the gap with temperature, starting from the crystal as relaxed in r²SCAN+rVV10", "program": "ABINIT 10.8.3", "settings": {"functional": "PBEsol"}, "in_general": "Second-order perturbation theory (Allen, Heine and Cardona, non-adiabatic) shifts the ground state's band edges by PBEsol's or r²SCAN's harmonic phonons, corrected for long polar waves. Thermal expansion comes from a learned potential, which relaxes the crystal itself, and its effect from the ground state's method. Anharmonicity, spin–orbit coupling and excitons are omitted. PBE's zero-point shifts mostly lie within 25% of measured ones (Miglio and others, 2020), and slopes are usually too gentle. A run that names no functional takes r²SCAN where the tool allows that for the crystal, and otherwise PBEsol. In our tests on 15 crystals, r²SCAN's zero-point shifts were 40% over measured ones at the median. PBEsol's shifts are ABINIT's or Quantum ESPRESSO 7.5's, with our own pseudopotentials. r²SCAN's are VASP's, from displaced supercells. Our scripts join the sums and work out α, the expansion, supercells' force constants and, outside ABINIT, the longest waves."}, "notes": ["Its times may leave out other runs that it had begun."], "structure": {"cell": {"a": 9.787, "c": 12.058}, "sites": [["Ba", "2b", "1/3", "2/3", 0], ["Ba", "6c", 0.076, 0.3294, 0.6836], ["Ge", "6c", 0.1154, 0.4459, 0.3524], ["S", "6c", 0.0707, 0.7535, 0.9393], ["S", "6c", 0.0863, 0.4241, 0.1738], ["S", "6c", 0.1147, 0.6635, 0.4164], ["Cl", "2a", 0, 0, 0.2196], ["Cl", "2b", "1/3", "2/3", 0.7411]], "relaxed_in": "r²SCAN+rVV10", "starting_structure": "a measured one from the Crystallography Open Database"}, "notes_on_the_results": {"notes": ["It was stopped before it finished."]}, "run_times": {"this_calculation": ["ABINIT, PBEsol DFPT Allen–Heine–Cardona gap renormalisation with its ground state and phonons, unfinished (36 atoms, 2×2×2 k-mesh, 2×2×2 q-mesh): 20 h on 60 vCPUs (AMD EPYC)."]}}